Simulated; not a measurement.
{"formula": "Mg2Pd3Ag", "space_group": "Cmmm", "property": "plasma frequency and Fermi velocity", "method": {"name": "r²SCAN", "program": "The DFT code and BoltzTraP2 26.3.1", "known_error": "In our tests on 28 metals, its plasma frequencies missed the measured ones by 13% in the median and were mostly too high, most of all in the magnets Fe and FeSn, at 1.7 and 2.6 times the measured."}, "notes": ["BoltzTraP2 interpolated the bands from 364 irreducible k-points. The sums over the Fermi surface are at 300 K, without spin–orbit coupling. The plasma frequency is Drude's, unscreened. All electrons are taken to have one mean free path λ, which isn't calculated. Correlations that make electrons heavier are left out."], "structure": {"cell": {"a": 4.228, "b": 12.649, "c": 3.536}, "sites": [["Mg", "4i", 0, 0.3384, 0], ["Pd", "2c", 0.5, 0, 0.5], ["Pd", "4j", 0, 0.1712, 0.5], ["Ag", "2a", 0, 0, 0]], "relaxed_in": "r²SCAN", "starting_structure": "a calculated one from the Alexandria database"}, "values": {"plasma_frequency_eV": 6.1, "rms_fermi_velocity_1e5_m_per_s": 9.75, "resistivity_times_mean_free_path_1e-16_ohm_m2": 13.8, "lowest_plasma_frequency_eV": 5.63, "highest_plasma_frequency_eV": 6.83, "resistivity_times_mean_free_path_along_best_axis_1e-16_ohm_m2": 11.5, "resistivity_times_mean_free_path_along_worst_axis_1e-16_ohm_m2": 15.5}, "ground_state": {"method": "r²SCAN", "program": "dft", "energy_above_hull_meV_per_atom": 0, "magnetic_order": "none"}, "notes_on_the_results": {"notes": ["The plasma frequency is 6.83 eV along c, 5.77 along a and 5.63 along b, with a root mean square of 6.10. On their own k-mesh, these sums have 0.24 states per eV and atom at the Fermi level.", "The resistivity times λ is 11.5 × 10⁻¹⁶ Ω m² along c, 15.1 along a and 15.5 along b, with a harmonic mean of 13.8."]}, "run_times": {"this_property": ["r²SCAN single point with band energies, 2 runs (6 atoms, 480 k-points): 16 s (bands at 136 k-points) and 22 s (bands at 320 k-points) on 4 vCPUs (AMD EPYC).", "r²SCAN single point with band energies (6 atoms, 480 k-points, bands at 364 k-points): 9 s on 16 vCPUs (AMD EPYC).", "BoltzTraP2, band interpolation and Boltzmann transport, 2 runs (6 atoms, 4 bands): 9 s (136 irreducible k-points) and 10 s (364 irreducible k-points) on 4 vCPUs (Intel Xeon).", "Together these used 6.2 vCPU-minutes."]}}